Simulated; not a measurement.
{"formula": "BaSrNI", "space_group": "R-3m", "property": "band gap", "method": {"name": "HSE06, without phonons or spin–orbit coupling, but for the values that name the coupling", "program": "dft", "known_error": "In our tests on 150 semiconductors to which it gave 1 to 4 eV, HSE06 missed the measured gap by 0.3 eV on average, and was up to about 1 eV too narrow in ionic ones."}, "notes": ["The change that spin–orbit coupling makes to the gap is from HSE06 made self-consistent with it.", "Coordinates of k are in the reciprocal axes of the conventional cell."], "structure": {"cell": {"a": 4.078, "c": 48.019}, "sites": [["Ba", "6c", 0, 0, 0.1097], ["Sr", "6c", 0, 0, 0.3856], ["N", "6c", 0, 0, 0.2543], ["I", "3a", 0, 0, 0], ["I", "3b", 0, 0, 0.5]], "relaxed_in": "r²SCAN+rVV10", "starting_structure": "a calculated one, made by putting other elements into a structure from the Materials Project or the Crystallography Open Database and relaxing it with the learned potential PET-OMat"}, "values": {"band_gap_eV": 2.36, "gap_type": "direct", "valence_top_at": "zone-boundary point k = (0, 0.5, 1)", "conduction_bottom_at": "zone-boundary point k = (0, 0.5, 1)", "least_direct_gap_eV": 2.36, "band_gap_with_spin_orbit_eV": 2.35, "least_direct_gap_with_spin_orbit_eV": 2.35}, "ground_state": {"method": "r²SCAN+rVV10", "program": "dft", "energy_above_hull_meV_per_atom": 7, "band_gap_eV": 1.71, "band_gap_with_spin_orbit_eV": 1.7, "magnetic_order": "none"}, "run_times": {"this_property": ["HSE06 single point with band energies (8 atoms, 49 k-points, bands at 2 k-points): 9 s on 16 vCPUs (AMD EPYC).", "HSE06 single point (8 atoms, 16 k-points): 7 s on 16 vCPUs (Intel Xeon).", "HSE06+SOC single point (8 atoms, 16 k-points): 28 s on 16 vCPUs (Intel Xeon).", "Together these used 12 vCPU-minutes."]}}